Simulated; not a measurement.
{"formula": "Rh3Pt7", "space_group": "C2/m", "property": "Bader charges", "method": {"name": "r²SCAN, with Bader's analysis of the density", "program": "our DFT code", "known_error": "In our tests on over 100 crystals, our DFT code's and VASP's mean charges of an element differed by 0.01 e in the median, and by about 0.3 e at most, in perchlorates, where our DFT code's match a calculation with all the electrons."}, "notes": ["A Bader charge is not an oxidation state: in a salt it's usually smaller, and in an alloy it also counts how the atoms share the space.", "Our own script averages the atoms' charges, and gives any maximum of the density on a bond between two like atoms of a non-metal or metalloid to those atoms.", "Electrons between the atoms, as in an electride, count as an atom's unless the density has a maximum there.", "The values leave out spin–orbit coupling.", "The remaining notes are on the crystal's structure and ground state.", "The magnetic orders were compared without spin–orbit coupling, which is strong on Rh, and can change which is lowest.", "r²SCAN can give a metal moments that are too large, or that the real one lacks, and can choose the wrong order."], "values": {"mean_charges_e": {"Rh": 0.27, "Pt": -0.11}, "mean_basin_volumes_Å3": {"Rh": 13.4, "Pt": 15.6}}, "structure": {"cell": {"a": 14.11, "b": 3.898, "c": 5.53, "beta": 101.17}, "sites": [["Rh", "2a", 0, 0, 0], ["Rh", "4i", 0.2022, 0, 0.5992], ["Pt", "2c", 0, 0, 0.5], ["Pt", "4i", 0.1997, 0, 0.1007], ["Pt", "4i", 0.3986, 0, 0.6989], ["Pt", "4i", 0.4007, 0, 0.2009]], "relaxed_in": "r²SCAN", "starting_structure": "a calculated one from the Alexandria database"}, "ground_state": {"method": "r²SCAN", "program": "our DFT code", "energy_above_hull_meV_per_atom": 8, "magnetic_order": "ferromagnetic"}, "run_times": {"this_property": ["Our DFT code, r²SCAN single point with Bader charges (10 atoms, 648 k-points, spin-polarised): 64 s on 16 vCPUs (Intel Xeon)."]}}